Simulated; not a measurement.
{"formula": "Hf2FeAu", "space_group": "P4/mmm", "property": "optical response and colour of a metal", "method": {"name": "r²SCAN", "program": "dft", "known_error": "In our tests on 21 metals, its reflectance near 633 nm missed the measured one by 4 percentage points in the median, but by 19 to 28 in copper, TiN and AuAl₂, and in an earlier test by 38 in VN."}, "notes": ["The spectrum is that of independent particles, without local fields or spin–orbit coupling. The free electrons' damping isn't calculated, but taken as 0.1 eV. The transitions between bands are smeared by 0.1 eV, and their lifetimes, which would smooth peaks and dips, are left out.", "A reflectance is a flat surface's at normal incidence, and the colour is that of its mirror reflection in daylight. They and ε are means over polarisations. The film is free-standing and has that mean ε, and the sunlight is AM1.5G. The sphere is far smaller than the wavelength, and a value for a range is a mean over photon energy.", "r²SCAN puts the filled d bands of Au too high, so any transitions from them begin too low, in a true metal by some tenths of an eV. These are the figures of the magnetic order that is given, and can change much with that order. The plasma energy and colour can be far off if the moments are false.", "The lowest plasmon is taken as the first energy at which ε₁ rises through zero with an ε₂ under 2, or under 5 if that zero is sharp. The strongest peak of energy loss can lie far higher. Over 8 eV ε₁ often grazes zero, so the plasmon can be many eV wide, and another zero could have counted. Its energy hasn't been tested against measurement.", "The remaining notes are on the crystal's structure and ground state.", "r²SCAN puts the magnetic metals Cr, Fe and Co too low in energy beside many of their compounds, so one that has been made can seem unstable, most of all where that element is among its competing phases.", "r²SCAN can give a metal moments that are too large, or that the real one lacks, and can choose the wrong order."], "structure": {"cell": {"a": 3.234, "c": 6.78}, "sites": [["Hf", "2g", 0, 0, 0.2258], ["Fe", "1c", 0.5, 0.5, 0], ["Au", "1d", 0.5, 0.5, 0.5]], "relaxed_in": "r²SCAN", "starting_structure": "a calculated one from the Alexandria database"}, "values": {"unscreened_plasma_energy_of_free_electrons_eV": 4.48, "least_unscreened_plasma_energy_over_polarisations_eV": 2.68, "polarisation_of_plasmon_and_onset": "across c", "lowest_plasmon_eV": 14.16, "interband_onset_eV": null, "reflectance_percent": {"450 nm": 47, "550 nm": 44, "633 nm": 46, "650 nm": 48}, "permittivity_at_633_nm": {"ε1": 0.59, "ε2": 13}, "interband_ε2": {"0.5 eV": 66, "0.75 eV": 45, "1 eV": 30, "1.25 eV": 20, "1.5 eV": 18, "2 eV": 13, "3 eV": 13, "5 eV": 11}, "colour_CIELAB": {"L*": 73, "a*": 1, "b*": -2, "C*": 3}, "sunlight_absorbed_by_an_opaque_piece_percent": 43, "daylight_through_a_10_nm_film_percent": 32, "width_of_hyperbolic_range_eV": 0.0, "absorption_of_a_small_sphere_in_water_um2_per_um3": {"400 to 700 nm": 17, "700 to 1350 nm": 6.9}, "mean_interband_ε2_from_800_to_2500_nm": 33}, "ground_state": {"method": "r²SCAN", "program": "dft", "energy_above_hull_meV_per_atom": 75, "magnetic_order": "antiferromagnetic"}, "notes_on_the_results": {"notes": ["The free electrons' plasma energy is 4.48 eV (5.1 across c and 2.7 along c). The plasmon is given for light polarised across c, where the crystal conducts best. That polarisation's ε₁ first rises through zero at 1.91 eV, but with an ε₂ of 14 that is too damped to count as a plasmon. The lowest zero that is sharp, or has little loss, is the plasmon at 14.16 eV.", "For light polarised across c, the ε₂ of the transitions between bands is already over 1 at 0.3 eV, the lowest energy that is looked at, so no onset is given. A clear window, in which it stays under 1 just above the plasmon, is looked for only where the plasmon lies under 5 eV.", "At 633 nm, depending on the polarisation, it reflects 47% across c and 43% along c, a contrast of 3 points by the unrounded values.", "The absorption of a small sphere of it in water has no strong, clear peak between 0.5 and 5 eV, but rises to 45 μm² per μm³ by 5 eV. The sphere's plasmon needs ε₁ near −3.5 and a small ε₂.", "From 0.3 eV, the lowest energy that is looked at, to 0.83 eV, ε₁ is negative for one polarisation and positive for another, and that is the widest of several such stretches. But to count as hyperbolic it has to be larger in size than ε₂ in both, and no such range is 0.05 eV wide. Within that stretch it comes nearest at 0.30 eV, where ε is −218 + 184i across c and 23 + 123i along c."]}, "run_times": {"this_property": ["r²SCAN single point with independent-particle optics (8 atoms, 1,536 k-points, 768-point k-mesh for the optics, 163 bands, k·p interpolation between the k-points, spin-polarised): 1.7 min on 16 vCPUs (AMD EPYC)."]}}